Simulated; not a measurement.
{"formula": "Sc2Cr4Al3C3", "space_group": "C2/c", "property": "magnetic moments under pressure", "method": {"name": "r²SCAN, from cells of slightly less and more volume with the shape and atoms relaxed, at 0 K", "program": "dft", "known_error": "In our tests of r²SCAN on three strongly magnetic metals, the net moment's fall with pressure was within 12% of the measured one in two of them, but three times too small in YFe₂, and in 29 crystals whose d ln m/d ln V was 1 or more, another meta-GGA found no magnetic order in half, and typically differed by a factor of two in the rest."}, "notes": ["r²SCAN can give V, Cr or Mn moments that are too large, or that the real metal lacks, and may then make it far too soft. In one test, on ten metals in which a third or more of the atoms were of those elements and had at least 1 μB, three bulk moduli were 24 to 43% below the measured ones, and the rest within 18%.", "The remaining notes are on the crystal's structure and ground state.", "r²SCAN can give a metal moments that are too large, or that the real one lacks, and can choose the wrong order."], "structure": {"cell": {"a": 9.067, "b": 5.243, "c": 13.227, "beta": 103.43}, "sites": [["Sc", "8f", 0.0422, 0.0799, 0.889], ["Cr", "8f", 0.1083, 0.4057, 0.0749], ["Cr", "8f", 0.2306, 0.4213, 0.4251], ["Al", "4e", 0, 0.4258, 0.25], ["Al", "8f", 0.2456, 0.1605, 0.2508], ["C", "4c", 0.25, 0.25, 0], ["C", "8f", 0.087, 0.2614, 0.4998]], "relaxed_in": "r²SCAN", "starting_structure": "a calculated one from the Open Quantum Materials Database"}, "values": {"log_moment_slope_with_log_volume": 1.94, "hydrostatic_bulk_modulus_GPa": 138}, "ground_state": {"method": "r²SCAN", "program": "dft", "energy_above_hull_meV_per_atom": 0, "magnetic_order": "antiferromagnetic"}, "notes_on_the_results": {"notes": ["With 2% less and more volume (steps of 0.02 in ln V), and the shape and atoms relaxed, in the same magnetic order, the pressure changes by +2.90 and −2.62 GPa, which is a bulk modulus of 138 GPa. Each 1% of volume changes a by 0.32%, b by 0.32% and c by 0.35%, and the angles too.", "The integral of the spin density's size, which is 0.65 μB per atom, changes by −3.85% when squeezed and by +3.92% when stretched, so d ln m/d ln V is 1.94."]}, "run_times": {"this_property": ["r²SCAN relaxation in a fixed cell, 7 runs (24 atoms, 297 k-points, spin-polarised): from 2.0 min (2 steps) to 8.0 min (3 steps) on 16 vCPUs (Intel Xeon), summing to 30 min."]}}